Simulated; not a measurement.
{"compound": "Os(C11H16)(acac)2", "formula": "C21H30O4Os", "g_per_mol": 536.7, "ligands_with_charges_guessed_from_their_bond_lengths": {"C11H16": "CC1=CCC2CC1CC=C2C, bound by 4 C in the start", "acac": "CC(=O)C=C(C)[O-], bound by 2 O in the start"}, "crystal": "This packing is hypothetical. The start is the measured structure of Ru(C11H16)(acac)2 (at 200 K, Hiroi et al., 2013, doi:10.1021/ol400963d; COD 1512072), with its Ru replaced by Os. A real crystal of the compound, if there is one, may pack or join in another way, which would probably make it less volatile. As it's used here, it's in C2/c and is made of molecules, with 4 C21H30O4Os in a primitive cell.", "method": "Plane-wave PAW DFT in VASP 6.6.1, at 520 eV, without spin–orbit coupling. rev-vdW-DF2 relaxed the crystal, with its cell and in its starting symmetry unless a mode at Γ proved clearly unstable, and the free molecule. r²SCAN-D4, r²SCAN+rVV10 and, in all but the dearest crystals, PBE0-D4 are single points on those structures. The compound is taken to stay this crystal and to evaporate whole: melting, other crystal forms, the loss of a ligand and decomposition weren't calculated, so a value doesn't show that it can be sublimed. Each molecule is in a cube that keeps it over 9 Å from its images, with a dipole correction. The crystal's k-mesh is 2×1×1 for its energies, in a primitive cell of 10.1×14.9×15.4 Å, and repeats over at least 10.5 Å for its relaxation. PBE0's exact exchange is cut off at 7 Å in both phases. No larger or smaller molecule was tried in the vapour. Its vibrations weren't calculated, so it has no vapour pressure, and the crystal's stability is untested.", "known_errors": ["In a check against measurements, rev-vdW-DF2 met our marks for enthalpies and temperatures, but missed our mark for changes between like compounds. They're mostly halides, carbonyls, cyclopentadienyls and β-diketonates, with no amide or alkoxide. Some vibrations, single points and gases' shapes were redone after its first scores.", "On 69 measured crystals the enthalpy's mean error was 13% in rev-vdW-DF2, 13% in r²SCAN-D4, 19% in r²SCAN+rVV10 and 11% in PBE0-D4, with biases of +8%, +3%, +17% and +3%. Part of that is the measurements', as two of one compound differ by 13% on average, in the 39 that have several. In rev-vdW-DF2 the change between 92 like pairs was off by 14 kJ/mol (81% of its mean size), with the right sign in 40 of the 53 changes of 10 kJ/mol or more.", "On 29, the kelvins at which a measured pressure is reached were off by 8%, 12%, 8% and 12%, in that order of methods, and the pressures by a mean 1.0, 1.6, 1.0 and 1.7 powers of ten. For the 16 metal-organics, hypothetical packings included, log10 of the calculated pressure over the measured one averaged +1.2, +1.9, +0.1 and +2.4, and 9 M(acac)3's entropies of sublimation were 12 to 20% too high, which r²SCAN+rVV10's high enthalpies offset.", "Hypothetical packings were off by 24% in 25 enthalpies and 15% in 6 temperatures, in rev-vdW-DF2. The worst temperature, ZrBr4's, was off by -44%.", "A second DFT program, our DFT code, repeated 44 early crystals' static energies on the same structures. It differed by a mean 1.5% in r²SCAN+rVV10, but was always lower in rev-vdW-DF2: by 4 to 7% for compounds with carbon, and by up to 18% for halides.", "In small crystals, 680 eV (six tested) or finer grids (five) moved the static energies by 0.6% at most. Another 3 Å on the least vacuum and the mesh's least repeat (eleven) moved them by up to 0.3%, or 2% in SbI3. A larger cell for the vibrations moved six crystals' entropies by up to 1.6%, and their lowest optical modes by up to 7%, but in 39 whose first cell had forces of over 0.04 eV/Å it moved the entropy by up to 6%, and in 17 of those a low mode by 10 to 58%. ", "For a random 30 early molecules of over 35 atoms, a longer search of the gas's shapes, from another seed, gained at most 0.6 kJ/mol (0.3% of the static energy). "], "spin": {"net_unpaired_electrons": "0", "about": "No other spin of the crystal's own molecule was calculated."}, "sublimation": [{"change": "Os(C11H16)(acac)2, crystal → Os(C11H16)(acac)2, gas", "static_energy_kJ_per_mol": {"rev-vdW-DF2": 128.6, "r²SCAN-D4": 115.7, "r²SCAN+rVV10": 135.4, "PBE0-D4": 110.9, "range": "24.5 kJ/mol, 20% of their mean size"}, "enthalpy_at_298_K_kJ_per_mol_guessed_as_2RT_less": {"rev-vdW-DF2": 123.6, "r²SCAN-D4": 110.7, "r²SCAN+rVV10": 130.4, "PBE0-D4": 106.0, "range": "24.4 kJ/mol, 21% of their mean size"}}], "parts_of_the_first_static_energy_kJ_per_mol": {"parting_the_rigid_molecules_in_rev-vdW-DF2": 134.3, "their_relaxing_in_the_gas_in_rev-vdW-DF2": -5.7, "the_D4_term_of_r²SCAN-D4": 84.9, "the_D4_term_of_PBE0-D4": 133.8}, "in_rev-vdW-DF2": {"mean_bonds_Å": {"relaxed_crystal": {"Os–O": 2.082, "Os–C": 2.183}, "gas": {"Os–O": 2.079, "Os–C": 2.184}}, "crystal": {"density_g_per_cm3": 1.818, "short_contacts_between_molecules_Å": {"C···H": 2.71, "H···H": 2.14, "C···C": 3.46}, "space_group": "C2/c", "hall_symbol": "-C 2yc", "cell_Å_and_degrees": [29.14, 10.146, 14.868, 90.0, 116.841, 90.0], "fractional_sites": "Os 0.1260 0.7811 0.1404; O 0.0582 0.6934 0.0346; O 0.1020 0.9550 0.0587; O 0.1510 0.7590 0.0308; O 0.1393 0.5809 0.1743; C 0.0278 0.8694 0.9152; C 0.1697 0.5288 0.0517; C 0.0269 0.7397 0.9477; C 0.0632 0.9672 0.9708; C 0.1670 0.6525 0.0075; C 0.1547 0.4993 0.1267; C 0.4882 0.1421 0.8782; C 0.0574 0.1051 0.9295; C 0.1818 0.6667 0.9233; C 0.1572 0.3581 0.1599; C 0.0824 0.6499 0.2779; C 0.2078 0.0013 0.1761; C 0.1819 0.9265 0.3999; C 0.1111 0.0173 0.2476; C 0.2076 0.7185 0.3503; C 0.1661 0.7820 0.3724; C 0.1697 0.9993 0.3016; C 0.0883 0.8804 0.2181; C 0.2043 0.7861 0.2570; C 0.1139 0.7681 0.2771; C 0.1869 0.9191 0.2337; H 0.4981 0.3967 0.8405; H 0.1833 0.4467 0.0229; H 0.4700 0.0874 0.9178; H 0.0085 0.5683 0.8546; H 0.4585 0.1895 0.8103; H 0.0364 0.1073 0.8467; H 0.0954 0.1501 0.9540; H 0.0360 0.1654 0.9600; H 0.2071 0.7528 0.9369; H 0.1469 0.6851 0.8522; H 0.2009 0.5780 0.9141; H 0.1205 0.3296 0.1590; H 0.1876 0.3472 0.2379; H 0.1656 0.2907 0.1115; H 0.0470 0.6414 0.2062; H 0.0715 0.6593 0.3399; H 0.1041 0.5574 0.2897; H 0.2433 0.0504 0.2304; H 0.1804 0.0781 0.1308; H 0.2167 0.9406 0.1247; H 0.1613 0.9737 0.4381; H 0.2234 0.9307 0.4524; H 0.0989 0.0797 0.1800; H 0.0979 0.0658 0.2987; H 0.2462 0.7312 0.4149; H 0.2011 0.6118 0.3370; H 0.1633 0.7308 0.4355; H 0.1893 0.0959 0.3169; H 0.0464 0.8742 0.1729; H 0.2306 0.7506 0.2276"}, "gas": {"Os(C11H16)(acac)2": {"search": "The learned potential OrbMol-v2 relaxed 16 shaken starts, with any groups turned, and no other isomer tried. DFT relaxed the shape that it has in the crystal's start, and the potential's lowest. They ended within 0.3 kJ/mol.", "ligand_atoms_at_bonding_distance": "Os has 4 C and 4 O", "dipole_D": 2.36, "structure_Å": "Os 0.053 -0.004 0.071; O -0.027 -0.884 -1.813; O -1.444 -1.303 0.692; O -1.687 0.999 -0.478; O 1.135 1.323 -1.105; C -1.859 -2.366 -1.432; C -0.731 2.540 -2.030; C -0.853 -1.780 -2.219; C -2.107 -2.095 -0.082; C -1.797 1.957 -1.326; C 0.620 2.194 -1.907; C -0.685 -2.184 -3.661; C -3.254 -2.779 0.618; C -3.207 2.445 -1.542; C 1.649 2.886 -2.765; C 3.053 -0.660 -0.644; C -1.451 0.553 2.785; C 2.291 -0.153 3.063; C 0.807 -1.939 2.249; C 2.018 1.749 1.528; C 2.669 0.367 1.673; C 0.828 -0.602 3.002; C 1.245 -1.637 0.833; C 0.523 1.518 1.531; C 2.135 -0.556 0.553; C -0.049 0.416 2.235; H -2.511 -3.092 -1.917; H -0.975 3.326 -2.744; H 0.308 -2.641 -3.802; H -0.721 -1.288 -4.299; H -1.455 -2.895 -3.985; H -3.789 -3.472 -0.042; H -3.957 -2.018 0.991; H -2.878 -3.329 1.495; H -3.601 2.862 -0.602; H -3.851 1.594 -1.814; H -3.265 3.211 -2.325; H 2.169 2.137 -3.382; H 2.408 3.361 -2.123; H 1.201 3.645 -3.418; H 2.581 -1.216 -1.468; H 3.977 -1.190 -0.346; H 3.340 0.331 -1.023; H -1.403 1.017 3.788; H -1.943 -0.425 2.891; H -2.080 1.182 2.138; H 2.924 -1.006 3.364; H 2.440 0.647 3.808; H -0.199 -2.385 2.253; H 1.491 -2.663 2.733; H 2.322 2.407 2.365; H 2.328 2.243 0.595; H 3.765 0.447 1.572; H 0.416 -0.728 4.018; H 1.242 -2.479 0.125; H -0.113 2.403 1.384"}}}, "run_times": ["r²SCAN single point on a molecule, to choose its spin, in VASP (56 atoms): 116 s on 16 vCPUs (AMD EPYC).", "rev-vdW-DF2 relaxation of a crystal and its cell in VASP (224 atoms): 2,852 s on 32 vCPUs (Intel Xeon).", "single points on a crystal, up to r²SCAN+rVV10, in VASP (224 atoms): 500 s on 32 vCPUs (Intel Xeon).", "single points on a crystal, up to PBE0, in VASP (224 atoms): 2,357 s on 32 vCPUs (AMD EPYC).", "rev-vdW-DF2 single point on a molecule in its crystal's shape, in VASP (56 atoms): 234 s on 16 vCPUs (AMD EPYC).", "a search of a molecule's shapes, with the learned potential OrbMol-v2 (56 atoms): 60 s on 8 vCPUs (Intel Xeon).", "rev-vdW-DF2 relaxation of a molecule in VASP, 2 runs (56 atoms): 1,575 to 1,818 s each on 16 vCPUs (Intel Xeon).", "single points on a molecule, up to r²SCAN+rVV10, in VASP (56 atoms): 765 s on 16 vCPUs (AMD EPYC).", "single points on a molecule, up to PBE0, in VASP (56 atoms): 352 s on 16 vCPUs (Intel Xeon)."]}